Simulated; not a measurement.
{"formula": "TlNO3", "space_group": "Pnma", "property": "elastic stiffness", "method": {"name": "r²SCAN, from the stresses under strains of about 1% with the atoms relaxed, at 0 K", "program": "dft", "known_error": "In our tests of r²SCAN on semiconductors and insulators without moments, the bulk modulus was typically 6% from the measured one (167 crystals), and the shear modulus 4%, mostly too high (57)."}, "notes": ["The constants are the independent ones, in Voigt's notation, with x along a and y in the plane of a and b.", "The first three moduli are a polycrystal's, as Hill's means of Reuss's and Voigt's bounds, and they give the sound speeds and the Debye temperature. The hydrostatic bulk modulus is a single crystal's, in the limit of zero pressure. The minimum conductivity is Cahill's estimate of what vibrations alone would carry in the same solid fully disordered, at high temperature, and isn't the crystal's.", "An elastically stable crystal can still have unstable vibrations.", "The values leave out spin–orbit coupling.", "The remaining notes are on the crystal's structure and ground state.", "The gap in r²SCAN is typically 20 to 30% too narrow, by our tests."], "structure": {"cell": {"a": 12.215, "b": 7.941, "c": 6.21}, "sites": [["Tl", "8d", 0.1261, 0.0047, 0.2094], ["N", "4c", 0.109, 0.25, 0.7367], ["N", "4c", 0.3608, 0.25, 0.1641], ["O", "4c", 0.0384, 0.25, 0.8866], ["O", "4c", 0.2917, 0.25, 0.011], ["O", "4c", 0.3265, 0.25, 0.3529], ["O", "4c", 0.4604, 0.25, 0.1201], ["O", "8d", 0.1428, 0.1128, 0.6655]], "relaxed_in": "r²SCAN", "starting_structure": "a measured one from the Crystallography Open Database"}, "values": {"bulk_modulus_GPa": 28.6, "shear_modulus_GPa": 10.5, "young_modulus_GPa": 28.2, "poisson_ratio": 0.34, "elastically_stable": true, "elastic_constants_GPa": {"C11": 43.7, "C12": 18.6, "C13": 25.9, "C22": 47.1, "C23": 18.2, "C33": 41.0, "C44": 7.5, "C55": 16.3, "C66": 8.6}, "density_g_per_cm3": 5.87, "hydrostatic_bulk_modulus_GPa": 28.6, "bulk_modulus_bounds_GPa": [28.6, 28.6], "shear_modulus_bounds_GPa": [10.0, 11.1], "universal_anisotropy_index": 0.54, "bulk_over_shear_modulus": 2.71, "young_moduli_along_x_y_z_GPa": [26.0, 37.2, 24.3], "linear_compressibilities_along_x_y_z_per_TPa": [10.3, 12.4, 12.4], "longitudinal_sound_speed_km_per_s": 2.69, "transverse_sound_speed_km_per_s": 1.34, "mean_sound_speed_km_per_s": 1.5, "debye_temperature_K": 181, "minimum_lattice_thermal_conductivity_W_per_m_K": 0.49}, "measured": ["Measured: bulk modulus 23.5 GPa.", "Measured: density 5.55 g/cm³ (orthorhombic).", "Measured: density 5.556 g/cm³ (γ, orthorhombic, 295 K)."], "ground_state": {"method": "r²SCAN", "program": "dft", "energy_above_hull_meV_per_atom": 0, "magnetic_order": "none"}, "run_times": {"this_property": ["r²SCAN relaxation in a fixed cell for the elastic constants, 6 runs (40 atoms, 36 k-points, 6 steps): 85 s to 1.8 min each on 4 vCPUs (Intel Xeon), summing to 10 min.", "r²SCAN relaxation in a fixed cell for the elastic constants (40 atoms, 36 k-points, 1 step): 8 s on 16 vCPUs (AMD EPYC).", "Together these used 42 vCPU-minutes."]}}